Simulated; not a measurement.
{"formula": "MnC6N2H4Br2", "space_group": "P2_1", "property": "electric field gradients and quadrupole couplings", "method": {"name": "r²SCAN+rVV10", "program": "dft", "known_error": "In our tests on 74 crystals, none a known magnet or with a U, 83 quadrupole couplings lay typically 10% from the measured ones, but small ones can be far off, and in four salts with nearly degenerate d orbitals Fe's Mössbauer splittings were mostly 1.6 to 3 times too large."}, "notes": ["The gradients are for atoms at rest. Vzz is the tensor's principal value of largest size. A coupling is the size of eQVzz/h, for the isotope's tabulated quadrupole moment Q (Stone, IAEA, INDC(NDS)-0833, 2021). A site's number counts its element's sites in the structure's order.", "The gradients are those of the magnetic state, whose order, uneven filling of the orbitals or slight distortion can give a site a gradient or an asymmetry that the structure's symmetry forbids. Where it makes a site's atoms differ, the largest is given. An NQR line leaves out the hyperfine field of that order, which would split it.", "Our tests had no ²H, and no ¹⁴N in a molecule. Where water or a CH₃, NH₃ or NH₄ group turns, a measured coupling is an average, and can be far smaller.", "The remaining notes are on the crystal's structure and ground state.", "Without a U, the gap in r²SCAN+rVV10 of a compound with moments on an open d shell can be several times too narrow.", "r²SCAN+rVV10 can choose the wrong magnetic order, or give one to a crystal that really has none."], "values": {"sites": {"Mn": {"Vzz_1e21_V_per_m2": -2.88, "asymmetry": 0.21, "isotope": "55Mn", "quadrupole_coupling_size_MHz": 23.0, "highest_NQR_line_MHz": 6.83}, "C1": {"Vzz_1e21_V_per_m2": -1.97, "asymmetry": 0.02}, "C2": {"Vzz_1e21_V_per_m2": -3.57, "asymmetry": 0.04}, "C3": {"Vzz_1e21_V_per_m2": 3.29, "asymmetry": 0.65}, "C4": {"Vzz_1e21_V_per_m2": 3.97, "asymmetry": 0.75}, "C5": {"Vzz_1e21_V_per_m2": 4.25, "asymmetry": 0.31}, "C6": {"Vzz_1e21_V_per_m2": 3.14, "asymmetry": 0.05}, "N1": {"Vzz_1e21_V_per_m2": -7.44, "asymmetry": 0.21, "isotope": "14N", "quadrupole_coupling_size_MHz": 3.68, "highest_NQR_line_MHz": 2.95}, "N2": {"Vzz_1e21_V_per_m2": -6.28, "asymmetry": 0.2, "isotope": "14N", "quadrupole_coupling_size_MHz": 3.11, "highest_NQR_line_MHz": 2.49}, "H1": {"Vzz_1e21_V_per_m2": 2.74, "asymmetry": 0.08, "isotope": "2H", "quadrupole_coupling_size_MHz": 0.189, "highest_NQR_line_MHz": 0.146}, "H2": {"Vzz_1e21_V_per_m2": 2.73, "asymmetry": 0.07, "isotope": "2H", "quadrupole_coupling_size_MHz": 0.189, "highest_NQR_line_MHz": 0.145}, "H3": {"Vzz_1e21_V_per_m2": 2.72, "asymmetry": 0.06, "isotope": "2H", "quadrupole_coupling_size_MHz": 0.188, "highest_NQR_line_MHz": 0.143}, "H4": {"Vzz_1e21_V_per_m2": 2.87, "asymmetry": 0.05, "isotope": "2H", "quadrupole_coupling_size_MHz": 0.198, "highest_NQR_line_MHz": 0.151}, "Br1": {"Vzz_1e21_V_per_m2": -11.6, "asymmetry": 0.06, "Vzz_axis": "at 87° to its shortest bond (to Mn)", "isotope": "79Br", "quadrupole_coupling_size_MHz": 86.8, "highest_NQR_line_MHz": 43.4}, "Br2": {"Vzz_1e21_V_per_m2": -11.2, "asymmetry": 0.06, "Vzz_axis": "at 88° to its shortest bond (to Mn)", "isotope": "79Br", "quadrupole_coupling_size_MHz": 83.7, "highest_NQR_line_MHz": 41.9}}}, "structure": {"cell": {"a": 3.795, "b": 16.433, "c": 7.052, "beta": 96.02}, "sites": [["Mn", "2a", 0.0302, 0, 0.117], ["C", "2a", 0.012, 0.2368, 0.7314], ["C", "2a", 0.0002, 0.6656, 0.1563], ["C", "2a", 0.0488, 0.812, 0.1858], ["C", "2a", 0.0345, 0.3788, 0.5361], ["C", "2a", 0.0908, 0.2337, 0.5418], ["C", "2a", 0.0995, 0.3064, 0.4441], ["N", "2a", -0.035, 0.3817, 0.7187], ["N", "2a", 0.0077, 0.6091, 0.0598], ["H", "2a", 0.1096, 0.8164, 0.0393], ["H", "2a", 0.0422, 0.4366, 0.4628], ["H", "2a", 0.1435, 0.176, 0.4759], ["H", "2a", 0.1607, 0.3084, 0.2978], ["Br", "2a", 0.4326, 0.563, 0.6608], ["Br", "2a", 0.4851, 0.9389, 0.8885]], "relaxed_in": "r²SCAN+rVV10", "starting_structure": "a measured one from the Crystallography Open Database"}, "ground_state": {"method": "r²SCAN+rVV10", "program": "dft", "energy_above_hull_meV_per_atom": 248, "magnetic_order": "antiferromagnetic"}, "notes_on_the_results": {"notes": ["By Löwdin's projections, Br1's p orbital along the axis of Vzz holds 1.94 electrons, and the two across it 1.85 each on average; Br2's p orbital along the axis of Vzz holds 1.94 electrons, and the two across it 1.85 each on average. These counts move charge from anions to cations, so they compare only between sites with like neighbours, and to about 0.03 electron. In our tests an imbalance of under 0.2 electron followed the gradient poorly."]}, "run_times": {"this_property": ["r²SCAN+rVV10 single point with electric field gradients (60 atoms, 60 k-points, spin-polarised): 4.7 min on 16 vCPUs (AMD EPYC).", "r²SCAN+rVV10 single point (60 atoms, 60 k-points, spin-polarised): 8.0 min on 16 vCPUs (AMD EPYC).", "Together these used 3.4 vCPU-hours."]}}